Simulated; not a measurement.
{"formula": "FeRh4CuIn2", "space_group": "P4/mmm", "property": "magnetic ground state among collinear orders", "method": {"name": "r²SCAN", "program": "dft", "known_error": "On metals of V to Ni other than oxides and halides in our tests, it told rightly whether a magnet has a net moment or is an antiferromagnet in 82 of 96, made strong magnets' net moments 14% too large on average, and gave moments to 13 of 22 that have no magnetic order. Its competing phases and elements may have used any of our builds. Put on one zero, their energies agreed within 0.13 meV per atom in nine of ten, but about one magnetic run in fifty ended in another state."}, "notes": ["The moments are spins alone, and a site's is that within a sphere whose radius is about 0.4 of its atom's shortest bond.", "Moments that are too large can reverse the polarisation's sign, as they do in iron.", "r²SCAN puts the magnetic metals Cr, Fe and Co too low in energy beside many of their compounds, so one that has been made can seem unstable, most of all where that element is among its competing phases.", "In our tests r²SCAN made most magnetic metals' net moments too large, a few by over half. A weak moment can be several times too large, and even a large one may not be real."], "caution": "Some of these results are doubtful; see the notes after them.", "values": {"magnetic_order": "ferromagnetic", "kind_of_order_is_decided_in_this_method": true, "net_moment_μB_per_formula_unit": 4.88, "magnetisation_T": 0.48, "site_moments_μB": {"Fe": 3.49, "Rh": 0.41}, "spin_polarisation_at_fermi_level_percent": -40, "list_of_orders": [{"order": "parallel spins", "energy_meV_per_magnetic_atom": 0}, {"order": "spins opposed in none of the Fe–Fe pairs at 4.37 Å and half at 6.20 Å", "energy_meV_per_magnetic_atom": 47}, {"order": "spins opposed in none of the Fe–Fe pairs at 4.37 Å and all at 6.20 Å", "energy_meV_per_magnetic_atom": 88}, {"order": "spins opposed in all of the Fe–Fe pairs at 4.37 Å and none at 6.20 Å", "energy_meV_per_magnetic_atom": 144}]}, "structure": {"cell": {"a": 4.365, "c": 6.199}, "sites": [["Fe", "1a", 0, 0, 0], ["Rh", "4i", 0, 0.5, 0.2475], ["Cu", "1d", 0.5, 0.5, 0.5], ["In", "1b", 0, 0, 0.5], ["In", "1c", 0.5, 0.5, 0]], "relaxed_in": "r²SCAN", "starting_structure": "a calculated one from the Open Quantum Materials Database"}, "ground_state": {"method": "r²SCAN", "program": "dft", "energy_above_hull_meV_per_atom": 24}, "notes_on_the_results": {"notes": ["By their coarse meshes of k-points, the list's energies can be several meV off.", "The polarisation is averaged over about 0.1 eV, and is negative since it favours the minority spin.", "This is the lowest state found from nine collinear starts. The list's distances and energies, per Fe, are from rougher runs with fewer k-points, on the structure relaxed from parallel spins. With the two compared states relaxed and with the full k-points, the best other state of short period (spins opposed in none of the pairs at 4.37 Å and all at 6.20 Å) lies 73 meV per Fe higher. An order that turns over less often, as with two layers up and two down, or unevenly, as with one spin in four, lies closer to parallel spins, at +47 meV per Fe in the rougher runs, but isn't counted as the best other state. The list leaves out further states, from +147 up."]}}